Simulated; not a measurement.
{"formula": "Hf2W2C3", "space_group": "C2/m", "property": "plasma frequency and Fermi velocity", "method": {"name": "r²SCAN", "program": "The DFT code and BoltzTraP2 26.3.1", "known_error": "In our tests on 28 metals, its plasma frequencies missed the measured ones by 13% in the median and were mostly too high, most of all in the magnets Fe and FeSn, at 1.7 and 2.6 times the measured."}, "notes": ["BoltzTraP2 interpolated the bands from 636 irreducible k-points. The sums over the Fermi surface are at 300 K, without spin–orbit coupling. The plasma frequency is Drude's, unscreened. All electrons are taken to have one mean free path λ, which isn't calculated. Correlations that make electrons heavier are left out."], "values": {"plasma_frequency_eV": 4.23, "rms_fermi_velocity_1e5_m_per_s": 4.94, "resistivity_times_mean_free_path_1e-16_ohm_m2": 14.6, "lowest_plasma_frequency_eV": 3.7, "highest_plasma_frequency_eV": 4.79, "resistivity_times_mean_free_path_along_best_axis_1e-16_ohm_m2": 11.7, "resistivity_times_mean_free_path_along_worst_axis_1e-16_ohm_m2": 18.5}, "structure": {"cell": {"a": 10.859, "b": 3.165, "c": 5.449, "beta": 107.43}, "sites": [["Hf", "4i", 0.3843, 0, 0.1554], ["W", "4i", 0.1454, 0, 0.3457], ["C", "2a", 0, 0, 0], ["C", "4i", 0.2478, 0, 0.7523]], "relaxed_in": "r²SCAN", "starting_structure": "a calculated one from the Alexandria database"}, "ground_state": {"method": "r²SCAN", "program": "dft", "energy_above_hull_meV_per_atom": 87, "magnetic_order": "none"}, "notes_on_the_results": {"notes": ["The plasma frequency is 4.79 eV at 24° from [101], 4.12 along b and 3.70 at 14° from [10−1], with a root mean square of 4.23. On their own k-mesh, these sums have 0.36 states per eV and atom at the Fermi level.", "The resistivity times λ is 11.7 × 10⁻¹⁶ Ω m² at 25° from [101], 15.0 along b and 18.5 at 13° from [10−1], with a harmonic mean of 14.6."]}, "run_times": {"this_property": ["r²SCAN single point with band energies, 3 runs (7 atoms, 525 k-points): from 8 s (bands at 262 k-points) to 12 s (bands at 320 k-points) on 16 vCPUs (AMD EPYC), summing to 30 s.", "BoltzTraP2, band interpolation and Boltzmann transport, 2 runs (7 atoms, 4 bands): 7 s (262 irreducible k-points) and 8 s (636 irreducible k-points) on 4 vCPUs (AMD EPYC).", "Together these used 9.0 vCPU-minutes."]}}